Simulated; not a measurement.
{"formula": "K2PtCl3F", "space_group": "Amm2", "property": "band gap", "method": {"name": "HSE06, without phonons or spin–orbit coupling, but for the values that name the coupling", "program": "dft", "known_error": "We have no test on such crystals, and in our tests on nine compounds of Pd, Pt or Ir without moments, none an oxide, fluoride or chloride, HSE06 missed the measured gap by 0.3 eV on average, either way."}, "notes": ["If this gap lies between the filled and the empty d levels of Pt, excitations within that shell can absorb light far below it.", "The change that spin–orbit coupling makes to the gap is from HSE06 made self-consistent with it.", "Coordinates of k are in the reciprocal axes of the conventional cell."], "values": {"band_gap_eV": 3.23, "gap_type": "indirect", "valence_top_at": "zone-boundary point k = (0.5, 0.5, 0.5)", "conduction_bottom_at": "zone-boundary point k = (0, 0, 1)", "least_direct_gap_eV": 3.37, "least_direct_gap_at": "zone-boundary point k = (0, 0, 1)", "band_gap_with_spin_orbit_eV": 3.08, "least_direct_gap_with_spin_orbit_eV": 3.22}, "structure": {"cell": {"a": 3.859, "b": 8.702, "c": 10.163}, "sites": [["K", "4d", 0, 0.2164, 0], ["Pt", "2b", 0.5, 0, 0.2487], ["Cl", "2b", 0.5, 0, 0.4712], ["Cl", "4e", 0.5, 0.2347, 0.7469], ["F", "2b", 0.5, 0, 0.0474]], "relaxed_in": "r²SCAN+rVV10", "starting_structure": "a calculated one, made by putting other elements into a structure from the Materials Project or the Crystallography Open Database and relaxing it with the learned potential PET-OMat"}, "ground_state": {"method": "r²SCAN+rVV10", "program": "dft", "energy_above_hull_meV_per_atom": 34, "band_gap_eV": 1.98, "band_gap_with_spin_orbit_eV": 1.8, "magnetic_order": "none"}, "run_times": {"this_property": ["HSE06 single point with band energies, 2 runs (7 atoms): 8 s (45 k-points, bands at 3 k-points) and 17 s (54 k-points, bands at 5 k-points) on 16 vCPUs (Intel Xeon).", "HSE06+SOC single point with band energies (7 atoms, 45 k-points, bands at 3 k-points): 2.0 min on 16 vCPUs (Intel Xeon).", "Together these used 39 vCPU-minutes."]}}